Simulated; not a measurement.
{"formula": "YPtAs", "space_group": "P6_3/mmc", "property": "Bader charges", "method": {"name": "r²SCAN, with Bader's analysis of the density", "program": "our DFT code", "known_error": "In our tests on over 100 crystals, our DFT code's and VASP's mean charges of an element differed by 0.01 e in the median, and by about 0.3 e at most, in perchlorates, where our DFT code's match a calculation with all the electrons."}, "notes": ["A Bader charge is not an oxidation state: in a salt it's usually smaller, and in an alloy it also counts how the atoms share the space.", "Our own script averages the atoms' charges, and gives any maximum of the density on a bond between two like atoms of a non-metal or metalloid to those atoms.", "Electrons between the atoms, as in an electride, count as an atom's unless the density has a maximum there.", "The values leave out spin–orbit coupling."], "structure": {"cell": {"a": 4.268, "c": 15.354}, "sites": [["Y", "2a", 0, 0, 0], ["Y", "2b", 0, 0, 0.25], ["Pt", "4f", "1/3", "2/3", 0.1346], ["As", "4f", "1/3", "2/3", 0.6172]], "relaxed_in": "r²SCAN", "starting_structure": "a calculated one from the Materials Project"}, "values": {"mean_charges_e": {"Y": 1.85, "Pt": -1.19, "As": -0.66}, "mean_basin_volumes_Å3": {"Y": 14.8, "Pt": 24.3, "As": 21.5}}, "ground_state": {"method": "r²SCAN", "program": "our DFT code", "energy_above_hull_meV_per_atom": 0, "magnetic_order": "none"}, "run_times": {"this_property": ["Our DFT code, r²SCAN single point with Bader charges (12 atoms, 576 k-points): 36 s on 4 vCPUs (AMD EPYC)."]}}